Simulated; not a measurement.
{"material": "amorphous SiO₂/largely crystalline HfO₂ with an oxide layer of 75% Y and 25% Li", "family": "dipole layers between amorphous silica and largely crystalline hafnia", "design": {"dopant": "Li", "codopant": "Y", "share": 75}, "added_cations_1e14_per_cm2": {"Li": 1.81, "Y": 5.44}, "method": "Learned potentials made this structure. NEP89 quenched the two films, and PET-MAD relaxed them, and then, with every mass set to 25 u, melted the middle of the stack at 5000 K, held it at 3200 K for 4.5 ps, cooled it to 1400 K in 9 ps and then to 100 K, and relaxed it. r²SCAN at 500 eV (PAW, Γ point, dipole correction) then relaxed it for up to 12 steps, towards 0.12 eV/Å. Atoms tagged 0 stayed where the potentials put them, and those tagged 2 moved as one body. The undoped stacks' and crystalline oxides' values were calculated beforehand in the DFT code, with the same PAW files. A threshold shift is the vacuum step of a blank, which is the same stack with a layer of HfO₂, less this stack's.", "check_against_measurements": "This method missed its check: for six elements, differences between mean shifts were 0.32 V off, where 0.25 was allowed and predicting no change gives 0.44. That supports a large change's direction, and not its size. The other quantities are unchecked. No measured shift was compared for Li. Measured with Y alone, in other stacks: −0.14 V for 0.1 nm of its oxide, and −0.22 V for 0.7 nm (Zheng et al., IEEE Transactions on Electron Devices, 2022).", "limits": "There is no silicon channel, gate metal or fixed charge, and the layer was put at the interface by hand. The potentials have no explicit long-range electrostatics. PET-MAD's energies favour large dipoles more than r²SCAN's do, so it probably exaggerates differences between layers. The slab's free faces can set its gap. The melt's height is fixed by an assumed volume for each oxide, which the added thickness mostly repeats.", "note": "This is one small glass. Its step scatters from glass to glass by 0.6 to 1.2 V, depending on the layer, so only the mean of many is a prediction. A state's shares are as the DFT code divides it among the atoms, and another division would give other shares.", "zero_of_the_shifts": "The blank only adds HfO₂ to HfO₂, which should shift nothing, yet its vacuum step lies 0.26 ± 0.05 V from that of the stack with no layer, for an unknown cause. So the zero of these shifts is unsure by about that much, and those from the blank were mostly more negative than the measured ones.", "threshold_shift_of_all_cells_V": {"mean": -0.529, "standard_error": 0.073, "cells": 128, "mean_from_the_stack_with_no_layer": -0.265}, "r2SCAN": {"vacuum_step_hafnia_less_silica_eV": -1.026, "slab_gap_eV": 4.257, "highest_filled_state_shares": {"O": 0.95, "Si": 0.01, "Hf": 0.02, "Y": 0.01, "Li": 0.0}, "lowest_empty_state_shares": {"O": 0.41, "Si": 0.0, "Hf": 0.58, "Y": 0.0, "Li": 0.0}, "threshold_shift_V": -0.558, "largest_force_left_eV_per_angstrom": 0.355, "dopants": {"Li": {"effective_coordination_number": 3.12, "oxygen_bond_angstrom": 1.953, "share_of_its_oxygens_on_Si": 0.86, "share_of_its_oxygens_on_Hf": 0.43}, "Y": {"effective_coordination_number": 5.83, "oxygen_bond_angstrom": 2.285, "share_of_its_oxygens_on_Si": 0.52, "share_of_its_oxygens_on_Hf": 0.56}}, "Si_O_Si_bridges": 40, "oxygens_on_one_Si": 16, "O_O_bonds": 0}, "structure_from_the_learned_potentials": {"cell_angstrom": [10.5, 10.5, 29.0], "elements": "O O Si O O O O Si O O O Si O O O Si O Si Si O O O O O O O Si O Si Si O O O Si O O Si O Si O Si O O O O Si O O Si O Si O O O O Si O O Si O O Si Si O O Si Si O Si Si O O O Hf O Hf O Hf Hf Hf Hf Hf O O O O O Hf O O O O O O O Hf O Hf O Hf O Hf O O Hf O Hf O Hf O O O Hf O O O O Hf O O O O O Hf O Hf Hf O O O Hf O Hf O O O O Hf O Hf O O O O O O O Y O Li Y O Li O Y O Y O Y Y O O", "tags": "011101100111100111110100110110010101000001100110000011000111101100001101111222121222221211121211222122211122121111222122121211211211111122222121111111111111111111", "positions_angstrom": [[8.967, 6.445, 8.388], [2.764, 9.639, 9.956], [1.689, 4.189, 12.126], [4.924, 6.838, 9.886], [9.405, 0.626, 8.274], [0.532, 5.281, 16.65], [9.2, 4.973, 10.525], [9.169, 3.607, 6.519], [5.308, 5.463, 5.56], [3.742, 8.865, 16.08], [8.895, 8.517, 12.377], [7.398, 3.483, 14.201], [2.185, 9.448, 17.931], [7.286, 8.563, 8.151], [1.901, 3.538, 7.801], [2.202, 9.755, 11.471], [9.597, 0.13, 10.948], [2.083, 4.374, 9.174], [9.866, 9.048, 11.25], [1.842, 0.72, 11.965], [4.008, 9.13, 7.64], [3.684, 4.666, 9.301], [6.119, 5.39, 7.993], [0.86, 5.498, 9.061], [3.451, 9.264, 12.514], [5.826, 3.255, 14.028], [3.455, 10.267, 8.636], [8.087, 3.608, 12.697], [2.13, 9.155, 16.273], [6.698, 5.622, 6.441], [3.082, 10.198, 5.478], [0.936, 8.771, 11.655], [2.336, 0.606, 7.812], [8.847, 1.016, 9.825], [7.866, 4.524, 6.094], [9.146, 2.481, 10.464], [9.377, 0.523, 6.647], [7.292, 7.122, 6.085], [1.704, 3.716, 6.198], [3.676, 7.601, 5.345], [1.979, 0.696, 6.217], [1.276, 7.811, 15.884], [7.722, 4.815, 15.137], [3.804, 6.419, 7.525], [4.608, 0.813, 9.159], [1.757, 6.27, 16.284], [5.716, 9.242, 10.496], [8.884, 2.026, 6.194], [8.414, 7.812, 9.062], [9.402, 3.874, 8.104], [4.685, 5.792, 8.716], [0.396, 0.261, 6.069], [1.873, 3.562, 10.581], [2.68, 6.584, 17.636], [2.661, 4.949, 5.635], [9.754, 5.168, 9.009], [0.123, 4.007, 5.836], [0.097, 3.878, 12.416], [4.541, 10.498, 13.018], [5.003, 0.878, 11.684], [7.47, 7.338, 10.318], [7.172, 8.71, 6.518], [9.215, 3.706, 11.542], [7.202, 0.846, 9.898], [8.358, 9.813, 6.148], [4.127, 9.036, 6.024], [3.829, 6.07, 5.942], [2.122, 2.226, 5.641], [5.972, 7.655, 10.83], [5.715, 0.325, 10.287], [5.762, 9.239, 5.852], [9.698, 8.508, 9.701], [2.595, 5.678, 15.054], [7.411, 3.202, 18.487], [5.867, 1.938, 17.932], [3.897, 9.424, 22.12], [0.396, 5.543, 23.6], [2.144, 1.588, 23.224], [3.966, 8.313, 18.276], [7.393, 4.18, 22.13], [5.727, 5.896, 19.504], [2.146, 6.84, 23.228], [9.135, 5.59, 21.649], [7.397, 7.988, 23.655], [9.133, 0.34, 21.637], [0.395, 7.986, 23.651], [3.893, 9.609, 19.98], [0.395, 4.177, 22.126], [7.298, 4.468, 20.044], [1.642, 10.434, 15.532], [7.382, 9.748, 19.881], [5.648, 8.31, 21.84], [5.056, 5.9, 14.778], [2.144, 5.589, 21.645], [7.643, 7.504, 15.856], [9.035, 0.919, 16.082], [7.393, 2.735, 23.653], [7.395, 9.426, 22.121], [9.142, 3.064, 21.837], [9.321, 5.843, 19.582], [9.144, 8.31, 21.836], [0.394, 9.425, 22.122], [7.39, 0.293, 23.595], [0.685, 1.647, 18.981], [6.383, 5.988, 16.113], [0.35, 4.364, 19.964], [9.141, 1.589, 23.223], [5.643, 3.063, 21.839], [2.034, 0.277, 19.529], [5.646, 5.592, 21.647], [8.992, 2.1, 17.928], [5.428, 9.808, 17.946], [0.27, 3.365, 17.695], [2.204, 3.959, 18.184], [3.896, 0.29, 23.594], [2.147, 3.06, 21.834], [0.395, 2.733, 23.646], [9.258, 0.583, 19.467], [5.642, 0.34, 21.635], [3.896, 7.985, 23.651], [5.845, 4.576, 17.783], [2.145, 8.31, 21.836], [8.966, 4.603, 17.955], [5.647, 6.839, 23.233], [0.478, 6.846, 19.379], [4.069, 3.15, 18.196], [5.643, 1.586, 23.224], [3.843, 2.531, 16.323], [4.118, 4.415, 19.904], [0.387, 0.293, 23.593], [5.711, 0.554, 19.544], [9.617, 0.048, 14.43], [2.115, 5.654, 19.469], [9.221, 10.051, 17.768], [3.93, 6.925, 19.764], [0.334, 9.818, 20.078], [7.392, 5.543, 23.611], [9.144, 6.84, 23.232], [3.892, 2.732, 23.653], [3.895, 4.177, 22.127], [2.142, 0.338, 21.641], [2.443, 5.592, 12.295], [3.895, 5.542, 23.602], [7.621, 6.911, 19.25], [5.604, 7.304, 12.342], [0.239, 2.327, 15.992], [7.445, 1.751, 19.888], [7.442, 8.724, 17.804], [3.729, 1.562, 19.338], [9.297, 5.424, 16.037], [7.856, 9.059, 14.154], [3.802, 0.955, 14.073], [3.082, 2.04, 11.53], [5.778, 9.862, 13.829], [3.718, 7.014, 13.41], [2.391, 3.108, 13.127], [1.148, 1.275, 14.045], [7.277, 10.303, 16.024], [3.878, 3.796, 14.6], [5.142, 0.488, 15.907], [7.968, 2.29, 15.122], [5.581, 7.149, 17.736]]}, "structure_after_r2SCAN": {"cell_angstrom": [10.5, 10.5, 29.0], "elements": "O O Si O O O O Si O O O Si O O O Si O Si Si O O O O O O O Si O Si Si O O O Si O O Si O Si O Si O O O O Si O O Si O Si O O O O Si O O Si O O Si Si O O Si Si O Si Si O O O Hf O Hf O Hf Hf Hf Hf Hf O O O O O Hf O O O O O O O Hf O Hf O Hf O Hf O O Hf O Hf O Hf O O O Hf O O O O Hf O O O O O Hf O Hf Hf O O O Hf O Hf O O O O Hf O Hf O O O O O O O Y O Li Y O Li O Y O Y O Y Y O O", "tags": "011101100111100111110100110110010101000001100110000011000111101100001101111222121222221211121211222122211122121111222122121211211211111122222121111111111111111111", "positions_angstrom": [[8.967, 6.445, 8.388], [2.819, 9.516, 9.892], [1.788, 4.276, 12.032], [4.946, 6.853, 9.884], [9.405, 0.626, 8.274], [0.788, 5.189, 16.444], [9.2, 4.907, 10.52], [9.169, 3.607, 6.519], [5.308, 5.463, 5.56], [3.676, 8.539, 15.458], [9.096, 8.232, 12.298], [7.626, 3.291, 14.152], [2.528, 9.409, 17.529], [7.286, 8.563, 8.151], [1.901, 3.538, 7.801], [2.284, 9.783, 11.381], [9.431, -0.003, 10.956], [2.086, 4.396, 9.145], [9.943, 8.964, 11.19], [1.958, 0.796, 11.714], [4.008, 9.13, 7.64], [3.696, 4.66, 9.293], [6.119, 5.39, 7.993], [0.86, 5.498, 9.061], [3.527, 9.363, 12.446], [6.056, 2.918, 14.055], [3.455, 10.267, 8.636], [8.25, 3.307, 12.64], [2.184, 9.042, 15.925], [6.698, 5.622, 6.441], [3.082, 10.198, 5.478], [1.018, 8.83, 11.614], [2.336, 0.606, 7.812], [8.878, 0.997, 9.815], [7.866, 4.524, 6.094], [9.411, 2.406, 10.427], [9.377, 0.523, 6.647], [7.292, 7.122, 6.085], [1.704, 3.716, 6.198], [3.676, 7.601, 5.345], [1.979, 0.696, 6.217], [1.234, 7.707, 15.724], [7.947, 4.718, 14.864], [3.804, 6.419, 7.525], [4.608, 0.813, 9.159], [1.923, 6.24, 16.038], [5.8, 9.313, 10.443], [8.884, 2.026, 6.194], [8.414, 7.812, 9.062], [9.402, 3.874, 8.104], [4.685, 5.792, 8.716], [0.396, 0.261, 6.069], [1.87, 3.561, 10.515], [2.941, 6.56, 17.303], [2.661, 4.949, 5.635], [9.754, 5.168, 9.009], [0.123, 4.007, 5.836], [0.213, 3.942, 12.4], [4.597, 10.592, 12.935], [5.03, 0.993, 11.608], [7.484, 7.355, 10.314], [7.172, 8.71, 6.518], [9.368, 3.622, 11.507], [7.218, 0.998, 9.862], [8.358, 9.813, 6.148], [4.127, 9.036, 6.024], [3.829, 6.07, 5.942], [2.122, 2.226, 5.641], [5.989, 7.718, 10.794], [5.762, 0.398, 10.249], [5.762, 9.239, 5.852], [9.763, 8.46, 9.633], [2.74, 5.667, 14.79], [7.769, 3.101, 18.109], [6.169, 1.906, 17.59], [4.255, 9.356, 21.731], [0.754, 5.475, 23.211], [2.502, 1.52, 22.834], [4.264, 8.256, 17.831], [7.751, 4.112, 21.741], [6.074, 5.858, 19.132], [2.504, 6.772, 22.839], [9.493, 5.522, 21.259], [7.755, 7.92, 23.266], [9.491, 0.272, 21.248], [0.753, 7.918, 23.262], [4.262, 9.531, 19.571], [0.753, 4.109, 21.736], [7.65, 4.39, 19.657], [1.457, 10.314, 15.338], [7.721, 9.663, 19.466], [6.006, 8.242, 21.45], [5.246, 5.768, 14.465], [2.502, 5.521, 21.256], [7.803, 7.466, 15.436], [9.501, 0.774, 15.8], [7.751, 2.667, 23.263], [7.753, 9.358, 21.731], [9.5, 2.996, 21.447], [9.634, 5.771, 19.196], [9.502, 8.242, 21.447], [0.752, 9.357, 21.732], [7.748, 0.225, 23.205], [1.114, 1.574, 18.599], [6.613, 5.931, 15.758], [0.656, 4.284, 19.572], [9.499, 1.521, 22.833], [6.001, 2.995, 21.45], [2.399, 0.206, 19.152], [6.004, 5.524, 21.257], [9.397, 1.975, 17.677], [5.694, 9.783, 17.459], [0.604, 3.3, 17.44], [2.546, 3.928, 17.892], [4.254, 0.222, 23.204], [2.505, 2.992, 21.444], [0.753, 2.665, 23.256], [9.579, 0.445, 19.109], [6.0, 0.272, 21.246], [4.254, 7.917, 23.261], [6.166, 4.536, 17.443], [2.503, 8.242, 21.447], [9.265, 4.492, 17.595], [6.005, 6.771, 22.844], [0.797, 6.784, 19.067], [4.4, 3.128, 17.945], [6.001, 1.518, 22.834], [4.136, 2.634, 16.061], [4.462, 4.394, 19.577], [0.745, 0.224, 23.204], [6.011, 0.454, 19.134], [9.755, 0.242, 13.958], [2.442, 5.628, 19.118], [9.608, 9.902, 17.417], [4.276, 6.896, 19.358], [0.698, 9.745, 19.699], [7.75, 5.475, 23.221], [9.502, 6.772, 22.843], [4.25, 2.664, 23.263], [4.253, 4.109, 21.738], [2.5, 0.27, 21.251], [2.497, 5.7, 12.12], [4.253, 5.474, 23.213], [7.941, 6.841, 18.848], [5.68, 7.474, 12.336], [0.51, 2.364, 15.652], [7.748, 1.656, 19.507], [7.725, 8.669, 17.378], [4.089, 1.508, 19.041], [9.595, 5.179, 15.692], [7.966, 9.07, 13.845], [3.85, 1.011, 14.011], [3.15, 2.132, 11.223], [5.958, 10.088, 13.636], [3.784, 7.135, 13.413], [2.579, 3.167, 12.925], [1.409, 1.321, 13.823], [7.704, 10.235, 15.734], [4.071, 3.836, 14.346], [5.821, 1.031, 15.501], [8.096, 2.228, 15.287], [5.883, 7.108, 17.339]]}, "run_times": ["melt and quench of 2 cells with the learned potential PET-MAD, 64 runs (162 atoms): 1,920 to 5,790 s each on 4 vCPUs (AMD EPYC, Intel Xeon).", "r²SCAN relaxation, 128 runs (162 atoms): 92 to 1,271 s each on 16 vCPUs (AMD EPYC, Intel Xeon).", "HSE06 single point, 4 runs (162 atoms): 438 to 804 s each on 16 vCPUs (AMD EPYC, Intel Xeon)."]}